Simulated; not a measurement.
{"formula": "SrMnO3", "space_group": "P6_3/mmc", "property": "lattice thermal conductivity", "of": {"temperature_K": 300}, "method": {"name": "harmonic phonons by finite displacements in r²SCAN+U", "program": "Our DFT code for the forces and phonopy 4.13 for the interpolation, with our own scripts for the force constants and sums", "known_error": "In our tests of r²SCAN, 11 of 136 crystals with a measured structure had an imaginary mode, and in 7 crystals whose lowest mode was at 20i to 73i cm⁻¹, VASP's lay within 9 cm⁻¹ of it."}, "notes": ["The remaining notes are on the crystal's structure and ground state.", "In our tests on oxides, the gap in r²SCAN with a U missed measured ones by 0.5 eV on average, and was about as often too wide as too narrow.", "r²SCAN+U can choose the wrong magnetic order, or give one to a crystal that really has none."], "caution": "Some of these results are doubtful; see the notes after them.", "structure": {"cell": {"a": 5.427, "c": 13.398}, "sites": [["Sr", "2b", 0, 0, 0.25], ["Sr", "4f", "1/3", "2/3", 0.0886], ["Mn", "2a", 0, 0, 0], ["Mn", "4f", "1/3", "2/3", 0.6565], ["O", "6h", 0.5145, 0.029, 0.25], ["O", "12k", 0.1647, 0.3294, 0.5811]], "relaxed_in": "r²SCAN+U (U = 1.7 eV on Mn)", "starting_structure": "a calculated one from the Materials Project"}, "values": {"conductivity_W_per_m_K": null}, "ground_state": {"method": "r²SCAN+U", "program": "our DFT code", "energy_above_hull_meV_per_atom": 7, "magnetic_order": "antiferromagnetic"}, "notes_on_the_results": {"notes": ["No conductivity was calculated, since the Boltzmann equation needs every phonon to be real.", "There are imaginary modes at 2 of the 4 wavevectors that were calculated. The lowest calculated mode is 35i cm⁻¹ at Γ. It has 88% of its kinetic energy on O. O moves furthest. So the crystal would distort at 0 K, unless zero-point motion prevents it. Heat can make such a structure stable, which harmonic phonons can't show.", "The remaining notes are on the crystal's structure and ground state.", "The crystal lies 7 meV per atom above another structure of this formula, one from the Materials Project in space group C222_1."]}, "run_times": {"this_property": ["Our DFT code, r²SCAN+U single point, 50 runs (spin-polarised): from 28 s (30 atoms, 144 k-points) to 4.5 min (60 atoms, 72 k-points) on 16 vCPUs (AMD EPYC), summing to 2.6 h.", "Our DFT code, PBEsol+U single point (30 atoms, 50 k-points, spin-polarised): 21 s on 4 vCPUs (AMD EPYC).", "Our DFT code, PBEsol+U single point (30 atoms, 147 k-points, spin-polarised): 16 s on 16 vCPUs (AMD EPYC).", "Our DFT code, PBEsol+U relaxation (30 atoms, 50 k-points, spin-polarised, 6 steps): 17 s on 16 vCPUs (AMD EPYC).", "Our DFT code, PBEsol+U single point with band energies, 2 runs (30 atoms, 147 k-points, spin-polarised): 17 s (bands at 4 k-points) and 25 s (bands at 48 k-points) on 16 vCPUs (AMD EPYC).", "Our DFT code, PBEsol+U DFPT permittivity and Born charges with their ground state (30 atoms, 108 k-points, 256-point k-mesh for the field's response in a reduced basis, spin-polarised): 5.9 min on 32 vCPUs (AMD EPYC).", "phonopy, phonon spectrum and thermal properties from given force constants (30 atoms): 7 s on 4 vCPUs (AMD EPYC).", "phonopy, phonon density of states from given force constants (30 atoms): 4 s on 4 vCPUs (AMD EPYC).", "Together these used 44 vCPU-hours."]}}